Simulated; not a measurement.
{"title": "Ligand's removal by adsorbed hydrogen, on bare Co(0001): first HBr dissociates at a bond to H; and in this step the two parts join again and leave", "sort": "ligand's removal by adsorbed hydrogen", "process": "Steps of this sort occur in the reducing step of a metal's deposition. These molecules and this surface are one of many combinations that were calculated for comparison, and need not be a working process.", "equation": "Br* + H* → HBr", "notation": "A star marks what is bound to the surface.", "surface": "bare Co(0001), carrying the product of HBr → Br* + H*", "molecules": ["HBr, hydrogen bromide"], "series": [{"series": "on several surfaces: first HBr dissociates at a bond to H; and in this step the two parts join again and leave", "what_changes": "the surface", "here": "bare Co(0001)"}, {"series": "on bare Co(0001): first HL dissociates at a bond to H; and in this step the two parts join again and leave", "what_changes": "the ligand L", "here": "Br"}], "method": {"slab": "The slab was cut from the bulk crystal, with 4 atomic layers. The lowest 2 are held at the bulk's places. The cell has r²SCAN+rVV10's own lattice constants. For this record DFT relaxed all but the 32 held atoms of the slab's 66 (Co₆₄HBr), in a periodic cell of 9.85 by 9.85 Å at 120° (0.84 nm²) that is 22.5 Å high.", "dft": "Plane-wave PAW DFT in our DFT code, with a cutoff of 510 eV (around which the plane waves fade out), a 3×3 mesh of k-points shifted from Γ by 0.5 and 0.5 of a step, Gaussian smearing of 0.2 eV and a dipole correction. Each gas is one molecule in a box, at the same cutoff. Structures were converged on r²SCAN+rVV10's own forces, to 0.03 eV/Å unless a doubt says otherwise, by our optimiser, in which a learned potential only chooses the next point. Each energy is then a single point with a search for lower electronic states, magnetic ones included. That search keeps the metal's magnetic order.", "search": "Paths were searched with the potential PET-OMat (PET-OMat-S 1.0, learned from PBE with spin), with D3(BJ) added. From 1 choice of reacting atoms it relaxed 189 poses with the bonds half made, tried to climb from 1 of them to saddles, and drove the bonds from 20 other starts, and found 20 paths, repeats included. A second learned potential made 117 further searches for saddles. The path that is given began as the second potential's proposal. 4 of the lowest paths were then tried in DFT. The record gives one that runs downhill from the gas if there is one, and otherwise the lowest, preferring those without side reactions. Each saddle has a negative curvature in DFT, and was followed down on both sides. A lower path, or another reaction altogether, may exist.", "zero_point_terms": "They are harmonic, from the vibrations of 7 atoms at and around the reacting bonds, with all the others held. Each is for r²SCAN+rVV10's own states, and needn't suit a method whose value is between others.", "warnings": "The optimiser's points go through the program's interface for dynamics, which can warn of a trajectory's energy whenever the search jumps to an unrelated structure. A real change of electronic state at a given structure shows against its single point, and is then listed as a doubt."}, "known_errors": ["Too few measurements were found to check this sort of step. Against the barrier to H₂'s desorption from Cu(111), derived from experiments, r²SCAN+rVV10 was 0.10 eV too high (11% of its size). On the same structures the error was 0.01 eV (1%) in rev-vdW-DF2, 0.01 eV (1%) in RPBE.", "In 97 random steps of this kind, searched with one potential, a second search with twice the tries found a path more than 0.1 eV lower, or one with no barrier, in 16, where barriers averaged 0.9 eV. Three slower ones hadn't ended, and neither search can find a mechanism that wasn't among its routes.", "On our structures, mostly of non-metals, VASP's single points repeated 133 of r²SCAN+rVV10's barriers to 0.008 eV on average (1% of their mean size), and 159 reaction energies to 0.012 eV (1%). A finer k-mesh moved such values by under 0.01 eV on average (under 1%), and by 0.17 eV at most.", "Energies are electronic ones, extrapolated to no smearing, with no zero-point, thermal or entropy terms and no spin–orbit coupling. They hold for this slab and coverage, and the slab's size wasn't varied for this case."], "doubts": ["Some of these results are doubtful; see the notes after them."], "reacting_bonds": {"site_and_mechanism": "from neighbouring sites", "bonds_to_form": ["H66–Br65"], "bonds_free_to_break_or_stay": ["H66–Co52", "H66–Co63", "H66–Co64", "Br65–Co60", "Br65–Co61", "Br65–Co64"]}, "outcome": "One saddle was found on the path. The path's largest rise is from the surface before the step to the products apart.", "values": [{"quantity": "barrier", "definition": "The energy of the saddle less that of the surface before the step. The path itself starts 0.55 eV above the latter, and no barrier between those two was calculated.", "eV": {"r²SCAN+rVV10": 2.21, "rev-vdW-DF2": 1.95, "RPBE": 1.74}, "agreement": "The slab's 2 methods with dispersion span 0.26 eV, or 12% of r²SCAN+rVV10's value.", "zero_point_term_to_add_eV": {"r²SCAN+rVV10": -0.05}}, {"quantity": "reverse barrier", "definition": "The energy of the saddle less that of the path's end.", "eV": {"r²SCAN+rVV10": 0.01, "rev-vdW-DF2": 0.0, "RPBE": 0.01}, "agreement": "The slab's 2 methods with dispersion span 0.01 eV.", "zero_point_term_to_add_eV": {"r²SCAN+rVV10": -0.02}}, {"quantity": "largest rise", "definition": "Each method's own largest rise from one state to a later one, between the reactants and the products, among the states that it calculated. In r²SCAN+rVV10 it's from the surface before the step to the products apart.", "eV": {"r²SCAN+rVV10": 2.57, "rev-vdW-DF2": 2.25, "RPBE": 1.74}, "agreement": "The slab's 2 methods with dispersion span 0.32 eV, or 12% of r²SCAN+rVV10's value.", "zero_point_term_to_add_eV": {"r²SCAN+rVV10": -0.04}}, {"quantity": "reaction energy", "definition": "The energy of the products apart less that of the surface before the step. It's negative where the step releases energy. The surface after was relaxed from this path's end, and may not be in its lowest form.", "eV": {"r²SCAN+rVV10": 2.57, "rev-vdW-DF2": 2.25, "RPBE": 1.57}, "zero_point_term_to_add_eV": {"r²SCAN+rVV10": -0.04}}, {"quantity": "reaction energy before anything leaves", "definition": "The energy of the path's end less that of the surface before the step.", "eV": {"r²SCAN+rVV10": 2.2, "rev-vdW-DF2": 1.95, "RPBE": 1.73}, "zero_point_term_to_add_eV": {"r²SCAN+rVV10": -0.03}}, {"quantity": "desorption energy of what leaves", "definition": "The energy of the products apart less that of the path's end. It includes the surface's relaxation afterwards, and no barrier to it was searched for.", "eV": {"r²SCAN+rVV10": 0.37, "rev-vdW-DF2": 0.3, "RPBE": -0.15}, "zero_point_term_to_add_eV": {"r²SCAN+rVV10": -0.02}}], "rate_constants": {"about": "log₁₀ of rates in s⁻¹ over one saddle at one site, by harmonic transition-state theory. Each takes its method's energies, and r²SCAN+rVV10's quantum vibrations of the atoms that the zero-point terms cover, with those under 50 cm⁻¹ raised to that. The spread is that of the methods with dispersion. It isn't the whole error, since tunnelling, other paths, anharmonic motion and the other atoms' entropy are left out. None is given where a barrier is too low for the theory, or from a molecule that the method binds by under 3kT. They haven't been checked against measurements, and aren't rates of growth or etching.", "tables": [{"of": "From the surface before the step over the saddle. The products lie above this saddle, so the whole step can be far slower.", "rates": [{"celsius": 100, "log10_per_second": {"r²SCAN+rVV10": -15.5, "rev-vdW-DF2": -11.9, "RPBE": -9.1}, "spread_in_decades": 3.6}, {"celsius": 200, "log10_per_second": {"r²SCAN+rVV10": -9.2, "rev-vdW-DF2": -6.4, "RPBE": -4.1}, "spread_in_decades": 2.8}, {"celsius": 300, "log10_per_second": {"r²SCAN+rVV10": -5.0, "rev-vdW-DF2": -2.7, "RPBE": -0.8}, "spread_in_decades": 2.3}, {"celsius": 400, "log10_per_second": {"r²SCAN+rVV10": -2.1, "rev-vdW-DF2": -0.1, "RPBE": 1.5}, "spread_in_decades": 2.0}]}]}, "notes": ["A separate search over sites and conformers found no product of this equation alone that lies more than 0.05 eV below this path's."], "states": {"about": "All of these are r²SCAN+rVV10's, unless a key names another method. An atom's number is its place in the cell, and a bonded neighbour is any atom within about 1.3 times the sum of the covalent radii, which at a saddle can be a mere contact. Energies count from the surface before the step, with any arriving gas far away. An imaginary wavenumber is from DFT's curvature along a direction that the optimiser's model gave, so its size is a lower limit. Stiff vibrations are the harmonic ones above 1300 cm⁻¹, of the atoms around the reacting bonds alone. Atoms' moments are Hirshfeld's. Where a molecule has no bound empty level, its LUMO is a state of its box. A d band's centre is taken from 10 eV below the Fermi level to 5 eV above. The dipole is the whole cell's, and is positive where its positive end is on top.", "in_order": [{"state": "the surface before the step", "is": "a minimum", "energy_eV": 0.0, "lengths_Å": {"H66–Br65": 3.25, "H66–Co52": 1.73, "H66–Co63": 1.72, "H66–Co64": 1.74, "Br65–Co60": 2.46, "Br65–Co61": 2.45, "Br65–Co64": 2.53}, "bonded_neighbours_Å": {"Co52": "H66 1.73, 9 Co at 2.40 to 2.48", "Co60": "9 Co at 2.42 to 2.54, Br65 2.46", "Co61": "9 Co at 2.42 to 2.54, Br65 2.45", "Co63": "H66 1.72, 9 Co at 2.40 to 2.48", "Co64": "H66 1.74, 9 Co at 2.44 to 2.53, Br65 2.53", "Br65": "Co61 2.45, Co60 2.46, Co64 2.53", "H66": "Co63 1.72, Co52 1.73, Co64 1.74"}, "bader_charges_e": {"Co52": 0.07, "Co60": 0.09, "Co61": 0.09, "Co63": 0.07, "Co64": 0.18, "Br65": -0.46, "H66": -0.34}, "moments_muB": {"cell": 115.0, "Co52": 1.74, "Co60": 1.78, "Co61": 1.78, "Co63": 1.74, "Co64": 1.76, "Br65": 0.09, "H66": -0.01}, "work_function_eV": 4.99, "d_band_centres_from_the_fermi_level_eV": {"Co52": -1.82, "Co60": -1.81, "Co61": -1.81, "Co63": -1.82, "Co64": -1.82}, "cell's_moment_by_method_muB": {"r²SCAN+rVV10": 115.0, "rev-vdW-DF2": 106.2, "RPBE": 107.2}, "dipole_e_Å": 0.08}, {"state": "the path's start", "is": "a minimum", "energy_eV": 0.55, "lengths_Å": {"H66–Br65": 2.53, "H66–Co52": 1.78, "H66–Co63": 4.08, "H66–Co64": 3.32, "Br65–Co60": 3.95, "Br65–Co61": 3.42, "Br65–Co64": 2.36}, "other_bonds_since_the_reactants": "Co49–Br65, Co49–H66, Co52–Br65 and Co53–H66 formed"}, {"state": "the saddle", "is": "a saddle", "energy_eV": 2.21, "lengths_Å": {"H66–Br65": 1.45, "H66–Co52": 2.75, "H66–Co63": 3.94, "H66–Co64": 2.91, "Br65–Co60": 4.01, "Br65–Co61": 3.75, "Br65–Co64": 2.75}, "angles_deg": {"Co52–H66–Br65": 111, "Co63–H66–Br65": 74, "Co64–H66–Br65": 69, "Co60–Br65–H66": 113, "Co61–Br65–H66": 82, "Co64–Br65–H66": 81}, "imaginary_wavenumber_per_cm": 145, "stiff_vibrations_per_cm": [2250], "bonded_neighbours_Å": {"Co52": "9 Co at 2.37 to 2.48", "Co60": "9 Co at 2.38 to 2.48", "Co61": "9 Co at 2.38 to 2.48", "Co63": "9 Co at 2.38 to 2.48", "Co64": "9 Co at 2.44 to 2.48, Br65 2.75", "Br65": "H66 1.45, Co64 2.75", "H66": "Br65 1.45"}, "bader_charges_e": {"Co52": -0.04, "Co60": -0.02, "Co61": -0.01, "Co63": -0.01, "Co64": 0.05, "Br65": -0.14, "H66": 0.16}, "moments_muB": {"cell": 114.57, "Co52": 1.79, "Co60": 1.81, "Co61": 1.81, "Co63": 1.81, "Co64": 1.78, "Br65": -0.01, "H66": -0.01}, "work_function_eV": 4.7, "dipole_e_Å": 0.22}, {"state": "the path's end", "is": "a minimum", "energy_eV": 2.2, "lengths_Å": {"H66–Br65": 1.43, "H66–Co52": 3.21, "H66–Co63": 4.1, "H66–Co64": 3.21, "Br65–Co60": 3.81, "Br65–Co61": 3.74, "Br65–Co64": 2.68}, "stiff_vibrations_per_cm": [2491], "bonded_neighbours_Å": {"Co52": "9 Co at 2.37 to 2.48", "Co60": "9 Co at 2.38 to 2.48", "Co61": "9 Co at 2.38 to 2.48", "Co63": "9 Co at 2.38 to 2.48", "Co64": "9 Co at 2.45 to 2.48, Br65 2.68", "Br65": "H66 1.43, Co64 2.68", "H66": "Br65 1.43"}, "bader_charges_e": {"Co52": -0.04, "Co60": -0.03, "Co61": -0.01, "Co63": -0.01, "Co64": 0.05, "Br65": -0.11, "H66": 0.15}, "moments_muB": {"cell": 114.57, "Co52": 1.8, "Co60": 1.81, "Co61": 1.81, "Co63": 1.81, "Co64": 1.75, "Br65": -0.01, "H66": -0.01}, "work_function_eV": 4.51, "dipole_e_Å": 0.3}, {"state": "the surface after the step", "is": "a minimum", "bonded_neighbours_Å": {"Co52": "9 Co at 2.39 to 2.46", "Co60": "9 Co at 2.39 to 2.46", "Co61": "9 Co at 2.39 to 2.46", "Co63": "9 Co at 2.39 to 2.46", "Co64": "9 Co at 2.39 to 2.46"}, "bader_charges_e": {"Co52": -0.02, "Co60": -0.02, "Co61": -0.02, "Co63": -0.02, "Co64": -0.02}, "moments_muB": {"cell": 114.57, "Co52": 1.8, "Co60": 1.8, "Co61": 1.8, "Co63": 1.8, "Co64": 1.8}, "work_function_eV": 5.11, "cell's_moment_by_method_muB": {"r²SCAN+rVV10": 114.6, "rev-vdW-DF2": 106.6, "RPBE": 107.5}, "dipole_e_Å": 0.02}, {"state": "the leaving gas", "is": "a molecule of HBr", "lengths_Å": {"H66–Br65": 1.42}, "stiff_vibrations_per_cm": [2636], "bonded_neighbours_Å": {"Br65": "H66 1.42", "H66": "Br65 1.42"}, "bader_charges_e": {"Br65": -0.13, "H66": 0.13}, "homo_lumo_gap_eV": {"r²SCAN+rVV10": 6.8}}]}, "structures": {"about": "Positions in Å of the reacting groups and the atoms that hold them, with the vacuum along +z. The slab is periodic in its plane, so two bonded atoms may be printed a cell apart. The minima and saddles are r²SCAN+rVV10's.", "the path's start": "Co49 -3.71 9.27 12.13; Co52 -2.45 7.09 12.13; Co53 -1.17 9.28 11.97; Co60 -7.42 7.11 11.96; Co61 -6.17 9.25 11.98; Co63 -3.70 4.97 11.98; Co64 -5.01 7.07 12.01; Br65 -4.17 7.55 14.17; H66 -2.24 8.65 12.95", "the saddle": "Co49 -3.69 9.26 11.97; Co52 -2.45 7.12 11.97; Co53 -1.24 9.25 12.00; Co60 -7.40 7.11 11.98; Co61 -6.16 9.26 11.98; Co63 -3.69 4.97 11.98; Co64 -4.93 7.11 12.07; Br65 -4.57 7.37 14.79; H66 -3.40 8.11 14.35", "the path's end": "Co49 -3.69 9.26 11.97; Co52 -2.45 7.12 11.97; Co53 -1.23 9.25 11.99; Co60 -7.41 7.11 11.97; Co61 -6.17 9.26 11.98; Co63 -3.69 4.97 11.98; Co64 -4.93 7.11 12.09; Br65 -4.81 7.16 14.76; H66 -3.56 7.86 14.89"}, "notes_on_the_results": {"doubts": ["The path's start lies 0.55 eV above the surface before the step. No path up to it was converged, so a higher saddle may lie there.", "Another proposed path, which might be lower, came to nothing in DFT. The path has a hump, at which no saddle was found."]}, "run_times": ["search for the lowest product with the learned potential PET-OMat and D3(BJ), 2 runs (66 atoms): 46 to 120 s each on 16 vCPUs (AMD EPYC).", "first guesses at the step's saddles with the learned potential PET-OMat and D3(BJ), 2 runs (66 atoms): 62 to 93 s each on 16 vCPUs (Intel Xeon).", "relaxations with a learned potential, and not DFT, 2 runs (64 to 66 atoms): 2 to 38 s each on one shared H100.", "checks of the proposed structures with the learned potential PET-OMat and D3(BJ), 3 runs (66 atoms): 16 to 32 s each on 8 vCPUs (AMD EPYC, Intel Xeon).", "r²SCAN+rVV10 relaxation in our DFT code, with the learned potential PET-OMat choosing the steps, 9 runs (64 to 66 atoms): 354 to 1,931 s each on 16 vCPUs (AMD EPYC, Intel Xeon).", "r²SCAN+rVV10 single point in our DFT code, with a search for lower electronic states, 12 runs (64 to 66 atoms): 238 to 887 s each on 16 vCPUs (AMD EPYC, Intel Xeon, Intel Xeon Platinum 8259CL).", "r²SCAN+rVV10 relaxation of a molecule in our DFT code, with the learned potential PET-MAD choosing the steps, 2 runs (2 atoms): 15 to 24 s each on 8 vCPUs (AMD EPYC, Intel Xeon).", "r²SCAN+rVV10 single point of a molecule in our DFT code, with a search for lower electronic states, 2 runs (2 atoms): 15 to 39 s each on 8 vCPUs (AMD EPYC, Intel Xeon).", "search for the step's paths with the learned potential PET-OMat and D3(BJ) (66 atoms): 567 s on 16 vCPUs (AMD EPYC).", "searches for saddles and their ends with a learned potential, and not DFT, 3 runs (66 atoms): 2 to 55 s each on one shared H100.", "turning groups about their bonds, with no energies: 2 s on 4 vCPUs (AMD EPYC).", "r²SCAN+rVV10 search for saddles and their ends in our DFT code, with the learned potential PET-OMat choosing the steps (66 atoms): 26,032 s on 16 vCPUs (Intel Xeon).", "rev-vdW-DF2 single point of a molecule in our DFT code, with a search for lower electronic states (2 atoms): 14 s on 8 vCPUs (AMD EPYC 9755).", "RPBE single point of a molecule in our DFT code, with a search for lower electronic states (2 atoms): 7 s on 8 vCPUs (AMD EPYC 9755).", "rev-vdW-DF2 single point in our DFT code, with a search for lower electronic states (66 atoms): 349 s on 16 vCPUs (Intel Xeon).", "RPBE single point in our DFT code, with a search for lower electronic states (66 atoms): 382 s on 16 vCPUs (Intel Xeon).", "rev-vdW-DF2 single points on 3 structures in our DFT code, with a search for lower electronic states (66 atoms): 612 s on 16 vCPUs (Intel Xeon).", "RPBE single points on 3 structures in our DFT code, with a search for lower electronic states (66 atoms): 449 s on 16 vCPUs (AMD EPYC).", "r²SCAN+rVV10 force constants by finite differences in our DFT code, 4 runs (64 to 66 atoms): 1,348 to 4,031 s each on 16 vCPUs (AMD EPYC, Intel Xeon).", "r²SCAN+rVV10 force constants by finite differences in our DFT code (2 atoms): 27 s on 8 vCPUs (AMD EPYC 9755)."]}